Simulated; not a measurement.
{"property": "binding of a point defect to a dislocation", "host": "AlSb", "host_structure": "zinc-blende", "dislocation": "30° Shockley partial", "burgers_vector": "1/6⟨112⟩, 2.52 Å long", "line": "⟨110⟩", "glide_plane": "{111}", "core": "Sb core", "form": "glide set, with its core atoms paired along the line", "defect": "Cr in place of Al", "series": ["Substitutes for Al, and its vacancy, at the 30° Shockley partial (Sb core) in AlSb, by defect", "Cr in place of Al at the dislocations of AlSb, by dislocation"], "definition": "The defect's energy in the perfect crystal less that at its best place found at the core, each over the same cell without it, so that a positive value means attraction. The defect is defined by the atoms added and removed, and may take any shape. The main value has the Fermi level at the middle of each method's own gap, and on each side the charge that HSE06 makes stable there, among those found. The cores' own bands keep their filling.", "cell": "A periodic cell of 576 atoms, 17.5 Å long along the line, has two straight dislocations of opposite sign, joined by a ribbon of intrinsic stacking fault. Each lies 21 Å from the nearest other, and the cell was strained to cancel its mean stress, except along the line. The two cores are chemically unlike, and can carry opposite charges, which shifts each one's electrostatic potential. One dislocation takes the defect.", "method": "Plane-wave PAW DFT in our DFT code, at 0 K, with no vibrations or spin–orbit coupling. Every run has a cutoff of 330 eV (the middle of its fade, and below the program's default for many elements), with our DFT code's larger frozen core for Sb, and Gaussian smearing of 0.01 eV. r²SCAN relaxed the structures, at its own lattice. The values in HSE06 and a dielectric-dependent r²SCAN hybrid (9.7% exact exchange, which is 1/ε∞ in r²SCAN) are single points on those. Each supercell's energy follows our DFT code's search for lower electronic states, magnetic ones included. The reference is a perfect supercell of 576 atoms with the same length along the line. Forces are under 0.02 eV/Å, at the k-point (¼, ¼, ¼). Charged cells have Kumagai and Oba's correction, with r²SCAN's static permittivity (a mean of 11.6), and the two cells are aligned by the potential at the atoms farthest from the cores. A charge counts only where our own test finds its carriers bound to the defect, and not spread through the cell or along a core. A carrier that only a hybrid's own relaxation would trap is missed.", "search": "At the core the learned potential PET-OMat made 68 relaxations, from unlike sites and from random leaps. At each charge of the main search another learned potential relaxed 48 starts. DFT relaxed 17 structures: the lowest of those and some sites picked for their strain or bonding, and at other charges its own lowest and some with a bond opened. The perfect crystal was searched likewise, with 8 in DFT.", "known_errors": "This kind of calculation missed its small check against measurements. In Si, r²SCAN binds neutral O 44% and neutral B 90% more strongly than measured, and neutral Au 53% more weakly, though measurements average over sites. A weaker check of sites, mostly against images of nitride alloys, passed with 9 of 10: in eight cases in GaN, AlN and diamond (four from one experiment) r²SCAN puts the solute on the observed side of the core, as its size alone would, and in GaN it picks the dislocation that gathers more Al, but not the one that gathers more Mg. Binding energies in other hosts, and the charge levels, are unchecked. In 15 repeats, a cell with 1.8 times the atoms changed r²SCAN's binding by 0.025 eV (3%) on average, and by up to 0.08 eV (20%) for a charged dopant in GaAs. In 5, a longer line changed it by 0.016 eV (1%) on average. In 29 random cases, two searches from different seeds, one twice as wide and neither with exchanges of atoms, gave main values within 0.05 eV in 25. For a vacancy and an interstitial in SiC they differed by 0.6 and 0.7 eV (19 and 66%). In 6 cases the energy at some charge differed by over 0.1 eV, so the other charges and the levels are less sure. On 67 bindings in 14 semiconductors, r²SCAN in VASP differed by 0.024 eV (2%) on average, and at most by 0.18 eV (43%), for Cu in InP. That leaves out five in which VASP ended in another spin state, and those in which it gave no value. In 58 tests of r²SCAN, PBEsol and RPBE on small cells, these settings gave forces within 0.5% of those at 600 eV with the default cores.", "doubts": ["A charged defect's binding here includes the electrostatic potential of a charged line, which depends on the distance to the other core, and in a real crystal on its screening."], "charge": {"at_the_core": -1, "in_the_perfect_crystal": -1}, "binding_energy_eV": {"r²SCAN": 0.94, "HSE06": 0.97, "dielectric-dependent r²SCAN hybrid": 0.97}, "agreement": "All find attraction. They span 0.03 eV, or 3% of their mean size.", "by_charge": {"+1": {"r²SCAN at the core": "leaves holes in a band", "r²SCAN in the perfect crystal": "4 Sb at 2.67 Å, 2.0 μB"}, "0": {"r²SCAN at the core": "4 Sb at 2.71–2.72 Å, 3.0 μB", "r²SCAN in the perfect crystal": "4 Sb at 2.67–2.69 Å, 3.0 μB", "binding_eV": {"r²SCAN": 0.61, "HSE06": 0.66}}, "−1": {"r²SCAN at the core": "4 Sb at 2.71–2.72 Å, 4.0 μB", "r²SCAN in the perfect crystal": "4 Sb at 2.69–2.70 Å, 4.0 μB", "binding_eV": {"r²SCAN": 0.94, "HSE06": 0.97}}, "−2": {"r²SCAN at the core": "5 Sb at 2.69–3.06 Å, 3.0 μB, but not stable while the clean core is neutral, so the core itself may hold these carriers", "r²SCAN in the perfect crystal": "4 Sb at 2.69 Å, 5.0 μB"}, "−3": {"r²SCAN at the core": "5 Sb at 2.70–3.10 Å, 4.0 μB, but not stable while the clean core is neutral, so the core itself may hold these carriers", "r²SCAN in the perfect crystal": "not calculated"}}, "charge_levels": {"about": "Transitions between the charges that count, in eV above the perfect crystal's valence edge, so with no shallow, hydrogen-like ones. HSE06 has only the charges that r²SCAN makes stable, or nearly so, in or near its gap, at the core or in the crystal. The core's are given only within the window in which the clean core stays neutral, as judged by the clean array's bands and by opening a bond to trap two carriers.", "r²SCAN": {"crystal's_gap": 1.52, "in_the_perfect_crystal": {"+1/0": 0.11, "0/−1": 0.54, "−1/−2": 1.17}, "window": [0.14, 0.78], "at_the_core": {"0/−1": 0.22}, "binding_eV_with_the_Fermi_level_at_the_window's_ends": [0.61, 0.94]}, "HSE06": {"crystal's_gap": 1.79, "in_the_perfect_crystal": {"+1/0": 0.06, "0/−1": 0.48, "−1/−2": 1.36}, "window": [0.14, 1.01], "at_the_core": {"0/−1": 0.17}, "binding_eV_with_the_Fermi_level_at_the_window's_ends": [0.66, 0.97]}}, "by_place": {"about": "r²SCAN's binding at each unlike place that it relaxed, with the charge 0 there and in the perfect crystal.", "columns": ["x from the core's middle (Å)", "y", "the clean site's volume (% over the crystal's)", "nearest atoms", "binding (eV)"], "rows": [[2.1, 0.0, 7.0, "4 Sb at 2.71–2.72 Å", 0.61], [-2.4, 0.0, 6.5, "4 Sb at 2.71–2.72 Å", 0.61], [2.4, 0.2, -0.9, "4 Sb at 2.66–2.70 Å", 0.37], [1.1, -7.4, -2.6, "4 Sb at 2.65–2.67 Å", 0.18], [-9.6, 10.7, 0.1, "4 Sb at 2.67–2.69 Å", 0.02, "between the dislocations"]]}, "structures_in_r²SCAN": {"about": "Of the main states. Atoms are given in Å from the guest, with z along the line, and at the core y normal to {111}. The crystal's nearest neighbours are 2.68 Å apart. A Löwdin charge depends on its basis, and suits only a comparison of the two places.", "clean_core": {"period_ang": 8.74, "in_8.74_ang_of_line": {"rings_of_3_4_5_or_7_atoms": {"5": 3}, "atoms_without_their_four_usual_neighbours": {"Sb bonded to 3 Al and 1 Sb": 2}}, "shortest_and_longest_bonds_ang": {"Al–Sb": [2.63, 2.77], "Sb–Sb": [2.93, 2.93]}, "least_and_greatest_bond_angle_deg": [92, 124]}, "at_the_core": {"ang_from_the_core's_middle": 2.1, "side": "level with its middle", "clean_site's_Voronoi_volume_percent_over_the_crystal's": 7.0, "clean_site's_neighbours": {"Sb": 4}, "electron's_potential_energy_at_the_clean_site_over_the_far_atoms'_eV": -0.37, "nearest_atoms": "4 Sb at 2.71–2.72 Å", "ang_off_its_site": 0.03, "host_atoms_that_moved_over_0.3_bonds": 0, "Lowdin_charge_e": 0.75, "moment_added_to_the_cell_muB": 4.0, "guest's_Hirshfeld_moment_muB": 3.88, "charge_correction_eV": 0.06, "atoms": ["Cr 0.00 0.00 0.00", "Sb 1.43 -1.05 2.05", "Sb 1.33 -0.80 -2.23", "Sb -2.25 -0.97 1.18", "Sb -0.34 2.60 -0.74", "Al -1.58 3.47 1.42", "Al 0.18 -0.03 4.16", "Al 2.21 3.51 -0.54", "Al -2.24 -3.58 0.46", "Al 3.85 -0.02 1.95", "Al 1.48 -3.47 -2.11", "Sb -0.22 2.60 3.69", "Al 0.24 0.04 -4.53", "Al 3.83 0.03 -2.42", "Al 1.54 -3.66 2.29", "Al -4.64 0.05 0.82", "Sb 3.58 2.65 1.68", "Sb -2.23 -1.11 4.06"]}, "in_the_perfect_crystal": {"nearest_atoms": "4 Sb at 2.69–2.70 Å", "ang_off_its_site": 0.0, "host_atoms_that_moved_over_0.3_bonds": 0, "Lowdin_charge_e": 0.78, "moment_added_to_the_cell_muB": 4.0, "guest's_Hirshfeld_moment_muB": 3.82, "charge_correction_eV": 0.06, "atoms": ["Cr 0.00 0.00 0.00", "Sb -2.55 -0.86 -0.09", "Sb 1.25 -0.98 -2.17", "Sb -0.04 2.69 0.08", "Sb 1.35 -0.86 2.17", "Al -3.76 0.00 2.12", "Al 3.74 -0.04 -2.17", "Al 2.47 3.55 0.03", "Al -2.52 -3.52 -0.03", "Al -1.26 3.56 -2.13", "Al 0.05 0.00 4.33", "Al 0.02 -0.04 -4.33", "Al 1.29 -3.52 2.17", "Al -1.27 3.63 2.21", "Al -3.84 -0.01 -2.22", "Al 3.83 -0.01 2.23", "Al 1.29 -3.61 -2.23"]}}, "run_times": ["r²SCAN relaxation of the host alone in the dipole's cell, with a search for lower electronic states, in our DFT code (576 atoms): 37 s on one H100.", "a search of a defect's sites and shapes, with the learned potential PET-OMat, 2 runs (576 atoms): 130 to 185 s each on 16 vCPUs (AMD EPYC).", "r²SCAN relaxation of the defect in the dipole's cell, with a search for lower electronic states, in our DFT code, 17 runs (576 atoms): 60 to 161 s each on one H100.", "relaxations with a learned potential, and not DFT, 9 runs (576 atoms): 4 to 10 s each on one shared H100.", "r²SCAN relaxation of the host after the guest has left, in the dipole's cell, with a search for lower electronic states, in our DFT code, 4 runs (576 atoms): 37 to 53 s each on one H100.", "HSE06 single point of the defect in the dipole's cell, with a search for lower electronic states, in our DFT code, 3 runs (576 atoms): 92 to 274 s each on one H100.", "HSE06 single point of the host alone in the dipole's cell, with a search for lower electronic states, in our DFT code (576 atoms): 66 s on one H100.", "r²SCAN relaxation of carriers that the clean core traps, in the dipole's cell, with a search for lower electronic states, in our DFT code, 2 runs (576 atoms): 40 to 42 s each on one H100.", "HSE06 single point of carriers that the clean core traps, in the dipole's cell, with a search for lower electronic states, in our DFT code (576 atoms): 70 s on one H100.", "dielectric-dependent r²SCAN hybrid single point of the defect in the dipole's cell, with a search for lower electronic states, in our DFT code (576 atoms): 485 s on one H100.", "dielectric-dependent r²SCAN hybrid single point of the host alone in the dipole's cell, with a search for lower electronic states, in our DFT code (576 atoms): 89 s on one H100.", "r²SCAN relaxation of the host alone in the perfect supercell, with a search for lower electronic states, in our DFT code (576 atoms): 31 s on one H100.", "r²SCAN relaxation of the defect in the perfect supercell, with a search for lower electronic states, in our DFT code, 8 runs (576 atoms): 58 to 137 s each on one H100.", "HSE06 single point of the defect in the perfect supercell, with a search for lower electronic states, in our DFT code, 4 runs (576 atoms): 85 to 276 s each on one H100.", "HSE06 single point of the host alone in the perfect supercell, with a search for lower electronic states, in our DFT code (576 atoms): 67 s on one H100.", "dielectric-dependent r²SCAN hybrid single point of the defect in the perfect supercell, with a search for lower electronic states, in our DFT code (576 atoms): 287 s on one H100.", "dielectric-dependent r²SCAN hybrid single point of the host alone in the perfect supercell, with a search for lower electronic states, in our DFT code (576 atoms): 93 s on one H100."]}